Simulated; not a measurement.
{"formula": "CaLa2Rh2", "space_group": "P4/mbm", "property": "optical response and colour of a metal", "method": {"name": "r²SCAN", "program": "dft", "known_error": "In our tests on 21 metals, its reflectance near 633 nm missed the measured one by 4 percentage points in the median, but by 19 to 28 in copper, TiN and AuAl₂, and in an earlier test by 38 in VN."}, "notes": ["The spectrum is that of independent particles, without local fields or spin–orbit coupling. The free electrons' damping isn't calculated, but taken as 0.1 eV. The transitions between bands are smeared by 0.1 eV, and their lifetimes, which would smooth peaks and dips, are left out.", "A reflectance is a flat surface's at normal incidence, and the colour is that of its mirror reflection in daylight. They and ε are means over polarisations. The film is free-standing and has that mean ε, and the sunlight is AM1.5G. The sphere is far smaller than the wavelength, and a value for a range is a mean over photon energy. The dip is the lowest clear local minimum from 390 to 750 nm, and its place is only rough.", "r²SCAN misplaces the f levels of La, so the transitions from or to them are unreliable.", "The lowest plasmon is taken as the first energy at which ε₁ rises through zero with an ε₂ under 2, or under 5 if that zero is sharp. The strongest peak of energy loss can lie far higher. Over 8 eV ε₁ often grazes zero, so the plasmon can be many eV wide, and another zero could have counted. Its energy hasn't been tested against measurement."], "structure": {"cell": {"a": 8.037, "c": 3.917}, "sites": [["Ca", "2a", 0, 0, 0], ["La", "4h", 0.1549, 0.6549, 0.5], ["Rh", "4g", 0.3555, 0.8555, 0]], "relaxed_in": "r²SCAN", "starting_structure": "a calculated one from the Alexandria database"}, "values": {"unscreened_plasma_energy_of_free_electrons_eV": 2.25, "least_unscreened_plasma_energy_over_polarisations_eV": 2.15, "polarisation_of_plasmon_and_onset": "along c", "lowest_plasmon_eV": 10.22, "interband_onset_eV": null, "reflectance_percent": {"450 nm": 57, "550 nm": 52, "633 nm": 54, "650 nm": 56}, "permittivity_at_633_nm": {"ε1": -0.41, "ε2": 20}, "dip_in_reflectance": {"wavelength_nm": 550, "reflectance_percent": 52}, "interband_ε2": {"0.5 eV": 45, "0.75 eV": 41, "1 eV": 34, "1.25 eV": 36, "1.5 eV": 33, "2 eV": 19, "3 eV": 14, "5 eV": 4.8}, "plasmonic_quality_−ε1/ε2_at_633_nm": 0.02, "colour_CIELAB": {"L*": 78, "a*": 1, "b*": -3, "C*": 4}, "sunlight_absorbed_by_an_opaque_piece_percent": 43, "daylight_through_a_10_nm_film_percent": 22, "width_of_hyperbolic_range_eV": 0.0, "absorption_of_a_small_sphere_in_water_um2_per_um3": {"400 to 700 nm": 14, "700 to 1350 nm": 4.3}, "mean_interband_ε2_from_800_to_2500_nm": 37}, "ground_state": {"method": "r²SCAN", "program": "dft", "energy_above_hull_meV_per_atom": 70, "magnetic_order": "none"}, "notes_on_the_results": {"notes": ["The free electrons' plasma energy is 2.25 eV (2.1 across c and 2.5 along c). The plasmon is given for light polarised along c, where the crystal conducts best. That polarisation's ε₁ first rises through zero at 0.48 eV, but with an ε₂ of 44 that is too damped to count as a plasmon. The lowest zero that is sharp, or has little loss, is the plasmon at 10.22 eV.", "For light polarised along c, the ε₂ of the transitions between bands is already over 1 at 0.3 eV, the lowest energy that is looked at, so no onset is given. A clear window, in which it stays under 1 just above the plasmon, is looked for only where the plasmon lies under 5 eV.", "At 633 nm, by axis, ε is 0.65 + 19i across c and −2.5 + 21i along c. Depending on the polarisation, it reflects 52% across c and 57% along c, a contrast of 4 points by the unrounded values.", "The absorption of a small sphere of it in water has no strong, clear peak between 0.5 and 5 eV, but rises to 107 μm² per μm³ by 5 eV. The sphere's plasmon needs ε₁ near −3.5 and a small ε₂.", "From 1.50 eV to 2.02 eV, ε₁ is negative for one polarisation and positive for another, and that is the widest of several such stretches. But to count as hyperbolic it has to be larger in size than ε₂ in both, and no such range is 0.05 eV wide. Within that stretch it comes nearest at 1.72 eV, where ε is 1.9 + 23i across c and −6.1 + 32i along c."]}, "run_times": {"this_property": ["r²SCAN single point with independent-particle optics (10 atoms, 224 k-points, 112-point k-mesh for the optics, 215 bands, k·p interpolation between the k-points): 2.4 min on 4 vCPUs (AMD EPYC)."]}}